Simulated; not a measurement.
{"formula": "Na4RhPu3S8", "space_group": "R-3m", "property": "effective masses", "method": {"name": "r²SCAN without spin–orbit coupling or phonons, as the bare bands' conductivity masses, averaged over each edge's carriers at 300 K", "program": "The DFT code and BoltzTraP2 26.3.1"}, "notes": ["A carrier's mass is the harmonic mean over directions.", "The distance to the next band is the least at one k-point, among the states within 0.1 eV of the edge.", "A density-of-states mass is that of one band with both spins which would hold as many carriers.", "The moments are held in their order, which a real crystal may have lost at 300 K. Another order, even of nearly the same energy, can halve or double a heavy mass.", "Values are capped at 50 mₑ. A heavier mass is only rough, and the interpolation's noise can make it far too light.", "The calculated cell is nearly 4 copies of a smaller one. That folds the bands, so the next band can be the same one, brought from another wavevector.", "In reality an actinide's 5f bands are much changed by spin–orbit coupling and by correlation, which are left out, so the figures for any edge that is made of them are only a rough guide.", "The remaining notes are on the crystal's structure and ground state.", "A partly filled 5f shell has several states in r²SCAN, and a calculation can end in one that is up to 0.1 eV per atom above the lowest, with another gap and another ranking of the magnetic orders.", "r²SCAN puts the filled 5f levels of plutonium too high and the empty ones too low, so the real gap may be much wider than r²SCAN's.", "The ground state's two gaps alone don't show whether spin–orbit coupling has inverted the bands.", "With spin–orbit coupling a gap in r²SCAN is usually too narrow, unless the bands are inverted, so it needn't be nearer the real one than the gap without.", "r²SCAN can choose the wrong magnetic order, or give one to a crystal that really has none."], "caution": "Some of these results are doubtful; see the notes after them.", "values": {"electron_mass_mₑ": 0.6, "electron_masses_by_direction_mₑ": {"in the ab plane": 0.51, "along c": 0.93}, "electron_density_of_states_mass_mₑ": 0.79, "effective_density_of_conduction_states_at_300_K_per_cm3": 1.8e+19, "distance_to_the_next_conduction_band_of_its_spin_eV": 0.92, "distance_to_the_conduction_bottom_of_the_other_spin_eV": 0.1, "hole_mass_mₑ": "over 50", "hole_masses_by_direction_mₑ": {"in the ab plane": 41, "along c": "over 50"}, "hole_density_of_states_mass_mₑ": 21, "effective_density_of_valence_states_at_300_K_per_cm3": 2.4e+21, "distance_to_the_next_valence_band_of_its_spin_eV": 0.0, "distance_to_the_valence_top_of_the_other_spin_eV": 0.96}, "structure": {"cell": {"a": 7.859, "c": 19.865}, "sites": [["Na", "3a", 0, 0, 0], ["Na", "9e", 0.5, 0, 0], ["Rh", "3b", 0, 0, 0.5], ["Pu", "9d", 0.5, 0, 0.5], ["S", "6c", 0, 0, 0.2456], ["S", "18h", 0.1521, 0.8479, 0.5727]], "relaxed_in": "r²SCAN", "starting_structure": "a calculated one from the Alexandria database"}, "ground_state": {"method": "r²SCAN", "program": "dft", "energy_above_hull_meV_per_atom": 72, "magnetic_order": "ferromagnetic", "kind_of_order_is_decided_in_this_method": false}, "notes_on_the_results": {"notes": ["Spin–orbit coupling, which is left out, takes much of r²SCAN's gap, so the real masses may be far from these, and even several times lighter.", "Holes: 41.1 mₑ in the ab plane and 1500 along c, with a harmonic mean of 61. Their density-of-states mass, that of one band with both spins which would hold as many carriers as all their valleys do, is 20.8 mₑ. At the edge's own wavevector, the next band of its spin lies 0.14 eV lower. Among the states within 0.1 eV of the edge, that vertical distance falls to zero. The other spin's edge lies about 0.96 eV lower.", "The gap of these bands, 0.19 eV, is well under HSE06's, 1.24, but HSE06 can overstate the gaps of such compounds, so either may be the nearer.", "The real crystal may be a metal, without these band edges.", "The remaining notes are on the crystal's structure and ground state.", "The ground state's moments on plutonium are the spins alone, without the orbital moments that spin–orbit coupling brings. The real moments on plutonium, and their order, may be quite different, or they may vanish.", "The magnetic order is undecided, since the lowest states are too close to rank with confidence.", "The gap depends on the order: in r²SCAN and on the same k-points, another state, with opposed spins and no net moment, has a gap that is 0.06 eV wider."], "on_the_method": {"known_error": "We have no test on magnets or on bands as narrow as its holes', whose masses depend strongly on the functional, and whose real carriers often hop as small polarons."}}, "run_times": {"this_property": ["r²SCAN single point with band energies, 5 runs (16 atoms, 128 k-points, spin-polarised): from 54 s (bands at 28 k-points) to 2.4 min (bands at 320 k-points) on 16 vCPUs (Intel Xeon), summing to 8.1 min.", "BoltzTraP2, band interpolation and Boltzmann transport (16 atoms, 12 bands, 271 irreducible k-points): 5 s on 4 vCPUs (Intel Xeon).", "Together these used 2.2 vCPU-hours."]}}